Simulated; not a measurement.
{"formula": "Rb3PrNd2S6", "space_group": "C2/m", "property": "refractive index and optical absorption", "method": {"name": "r²SCAN+rVV10 by independent particles, moved to HSE06's gap, without excitons, local fields, phonons or spin–orbit coupling", "program": "our DFT code", "known_error": "We have no test with 4f electrons held in the core, and in our tests on 54 other crystals with direct gaps over 1.2 eV, it missed the refractive index measured below the gap by 3% on average."}, "notes": ["The 4f electrons of Pr and Nd are held in the core, so every transition from or to them is missing, and the real crystal can absorb light below these onsets.", "The onsets share the error of HSE06's gap. In our tests on six semiconductors with 4f electrons in the core, HSE06's gap was narrower than the measured one, mostly an edge of absorption, by 0.35 eV on average and by up to 0.6.", "Coordinates of k are in the reciprocal axes of the conventional cell.", "The remaining notes are on the crystal's structure and ground state.", "Pr and Nd are calculated as trivalent, with their 4f electrons held in the core, so those moments and levels are left out. Their PAW files are pslibrary's, regenerated with an added f projector that was set by agreement with VASP.", "The gap in r²SCAN+rVV10 is usually too narrow, but the 4f levels that are left out, above all Pr's and Tb's, can really lie inside a wide gap, and make the real one narrower still."], "values": {"refractive_index_at_long_wavelengths": 2.16, "electronic_permittivity": 4.66, "refractive_index_at_589_nm": 2.27, "refractive_index_at_589_nm_by_polarisation": {"perpendicular to the ab plane": 2.18, "along a": 2.31, "along b": 2.31}, "birefringence_at_long_wavelengths": 0.106, "birefringence_at_589_nm": 0.135, "abbe_number": 14, "onset_of_direct_absorption_at_1_per_μm_eV": 3.56, "onset_above_band_gap_eV": 0.44, "onset_of_direct_absorption_at_10_per_μm_eV": 3.67, "direct_absorption_at_589_nm_per_μm": 0, "efficiency_of_an_ideal_solar_cell_0.5_μm_thick_by_direct_absorption_percent": 0.9}, "structure": {"cell": {"a": 7.283, "b": 12.617, "c": 8.009, "beta": 107.64}, "sites": [["Rb", "2a", 0, 0, 0], ["Rb", "4g", 0, 0.3335, 0], ["Pr", "2d", 0, 0.5, 0.5], ["Nd", "4h", 0, 0.1666, 0.5], ["S", "4i", 0.2316, 0, 0.7007], ["S", "8j", 0.2345, 0.3324, 0.7006]], "relaxed_in": "r²SCAN+rVV10", "starting_structure": "a calculated one from the Alexandria database"}, "ground_state": {"method": "r²SCAN+rVV10", "program": "our DFT code", "energy_above_hull_meV_per_atom": 0, "magnetic_order_without_4f_moments": "none"}, "notes_on_the_results": {"notes": ["Every transition is moved up by 0.62 eV, which makes the least direct gap 3.42 eV, as in HSE06. The band gap in HSE06 is 3.12 eV, and without phonons nothing is absorbed between the two.", "The transition across r²SCAN+rVV10's least direct gap, at a point near k = (0.5, 0.39, −0.47), is forbidden or nearly so: its Kane energy 2|p|²/m is under 0.01 eV. The first transition at that point whose mean Kane energy is 1 eV or more lies 0.19 eV higher.", "The polarisations' onsets lie close together: their spread, from where one reaches 1 per μm to where all do, is 0.02 eV.", "Up to 10 eV, the mean ε₂, smoothed by 0.1 eV, has peaks of 6.1 at 4.4 eV and 8.1 at 7.1 eV.", "Sunlight (AM1.5G) offers 1.3 mA/cm² above the band gap of 3.12 eV, of which a film 500 nm thick on a mirror, with no reflection at its front, absorbs 0.4 by direct transitions. With only the radiative loss of a perfect absorber with that gap, a film's efficiency would be 0.9%."]}, "run_times": {"this_property": ["Our DFT code, HSE06 single point with band energies (12 atoms, 30 k-points, bands at 6 k-points): 3.3 min on 16 vCPUs (Intel Xeon).", "Our DFT code, r²SCAN+rVV10 single point with independent-particle optics (12 atoms, 48 k-points, 125 bands, k·p interpolation between the k-points): 3.4 min on 4 vCPUs (Intel Xeon).", "Our DFT code, r²SCAN+rVV10 single point with independent-particle optics (12 atoms, 48 k-points, 1 k-point for the optics, 42 empty bands): 57 s on 4 vCPUs (Intel Xeon).", "Together these used 69 vCPU-minutes."]}}